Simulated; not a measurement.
{"formula": "NbO2", "space_group": "P2_1/c", "property": "plasma frequency and Fermi velocity", "method": {"name": "r²SCAN", "program": "The DFT code and BoltzTraP2 26.3.1", "known_error": "In our tests on 28 metals, its plasma frequencies missed the measured ones by 13% in the median and were mostly too high, most of all in the magnets Fe and FeSn, at 1.7 and 2.6 times the measured."}, "notes": ["BoltzTraP2 interpolated the bands from 1095 irreducible k-points. The sums over the Fermi surface are at 300 K, without spin–orbit coupling. The plasma frequency is Drude's, unscreened. All electrons are taken to have one mean free path λ, which isn't calculated. Correlations that make electrons heavier are left out."], "caution": "Some of these results are doubtful; see the notes after them.", "values": {"plasma_frequency_eV": 0.79, "rms_fermi_velocity_1e5_m_per_s": 1.49, "resistivity_times_mean_free_path_1e-16_ohm_m2": 135, "lowest_plasma_frequency_eV": 0.66, "highest_plasma_frequency_eV": 1.01, "resistivity_times_mean_free_path_along_best_axis_1e-16_ohm_m2": 92.8, "resistivity_times_mean_free_path_along_worst_axis_1e-16_ohm_m2": 182}, "structure": {"cell": {"a": 5.093, "b": 4.862, "c": 5.685, "beta": 92.81}, "sites": [["Nb", "4e", 0.2299, 0.02, 0.1279], ["O", "4e", 0.1051, 0.7404, 0.8667], ["O", "4e", 0.4082, 0.2091, 0.8743]], "relaxed_in": "r²SCAN", "starting_structure": "a calculated one from the Open Quantum Materials Database"}, "ground_state": {"method": "r²SCAN", "program": "dft", "energy_above_hull_meV_per_atom": 43, "magnetic_order": "none"}, "notes_on_the_results": {"notes": ["The plasma frequency is 1.01 eV along c, 0.66 along b and 0.66 along a, with a root mean square of 0.79. On their own k-mesh, these sums have 0.13 states per eV and atom at the Fermi level.", "The resistivity times λ is 92.8 × 10⁻¹⁶ Ω m² at 15° from the normal to the ab plane, 169 at 15° from a and 182 along b, with a harmonic mean of 135.", "In this method it has few carriers, whose number rests on a slight overlap of the bands, so these figures are only rough.", "The remaining notes are on the crystal's structure and ground state.", "The crystal's relaxation began in space group Pbcn with 12 atoms in the primitive cell, and didn't keep that symmetry.", "The crystal lies 43 meV per atom above another structure of this formula, one from the Materials Project in space group I4_1/a.", "The ground state's bands, in r²SCAN, touch or overlap only slightly, and that functional can close a real gap."]}, "run_times": {"this_property": ["r²SCAN single point with band energies, 5 runs (12 atoms, 320 k-points): from 41 s (bands at 320 k-points) to 74 s (bands at 1,095 k-points) on 4 vCPUs (Intel Xeon), summing to 4.7 min.", "BoltzTraP2, band interpolation and Boltzmann transport, 3 runs (12 atoms, 4 bands): from 4 s (148 irreducible k-points) to 5 s (1,095 irreducible k-points) on 4 vCPUs (AMD EPYC), summing to 13 s.", "Together these used 19 vCPU-minutes."]}}